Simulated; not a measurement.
{"formula": "K3Ca2NpO6", "space_group": "C2/m", "property": "band gap", "method": {"name": "HSE06, without phonons or spin–orbit coupling", "program": "dft", "known_error": "We have no test on such magnets, and in our tests on four magnetic dioxides of actinides HSE06 missed the measured gap by 0.3 eV on average."}, "notes": ["The least direct gap is taken within one spin.", "HSE06's band edges were sought on its k-mesh, at points where the ground state's bands lie at or near their edges, and where its own levels pointed to a narrower gap. So a place that symmetry doesn't fix is usually taken from those bands, and is only rough.", "Spin–orbit coupling, which is left out, splits a partly filled f shell, and may change this gap markedly.", "Coordinates of k are in the reciprocal axes of the conventional cell.", "The remaining notes are on the crystal's structure and ground state.", "A partly filled 5f shell has several states in r²SCAN, and a calculation can end in one that is up to 0.1 eV per atom above the lowest, with another gap and another ranking of the magnetic orders.", "The ground state's moments on neptunium are the spins alone, without the orbital moments that spin–orbit coupling brings. The real moments on neptunium, and their order, may be quite different, or they may vanish.", "r²SCAN puts the filled 5f levels of neptunium too high and the empty ones too low, so the real gap may be much wider than r²SCAN's, as it was by 1.5 to 2 eV in our tests of three dioxides.", "r²SCAN can choose the wrong magnetic order, or give one to a crystal that really has none."], "caution": "The crystal's structure or ground state is in some doubt; see the notes after the results.", "values": {"band_gap_eV": 3.12, "gap_type": "indirect", "valence_top_at": "near k = (0.51, 0, −0.43)", "conduction_bottom_at": "zone-boundary point k = (0, 0, 0.5)", "least_direct_gap_eV": 3.22, "least_direct_gap_at": "zone-boundary point k = (0, 0, 0.5)", "band_gap_with_spin_orbit_eV": null}, "structure": {"cell": {"a": 6.02, "b": 10.383, "c": 6.465, "beta": 107.85}, "sites": [["K", "2a", 0, 0, 0], ["K", "4g", 0, 0.328, 0], ["Ca", "4h", 0, 0.1667, 0.5], ["Np", "2d", 0, 0.5, 0.5], ["O", "4i", 0.2577, 0, 0.6878], ["O", "8j", 0.2173, 0.3477, 0.6891]], "relaxed_in": "r²SCAN", "starting_structure": "a calculated one from the Alexandria database"}, "ground_state": {"method": "r²SCAN", "program": "dft", "energy_above_hull_meV_per_atom": 0, "band_gap_eV": 1.13, "band_gap_with_spin_orbit_eV": 1.02, "magnetic_order": "ferromagnetic", "kind_of_order_is_decided_in_this_method": false}, "notes_on_the_results": {"notes": ["Both edges belong to the majority spin.", "HSE06 with spin–orbit coupling isn't set up here for magnets. The change that the coupling makes in r²SCAN would leave a gap of 3.01 eV, but what it does to this partly filled shell there needn't hold in HSE06.", "The remaining notes are on the crystal's structure and ground state.", "The magnetic order is undecided, since the lowest states are too close to rank with confidence."]}, "run_times": {"this_property": ["HSE06 single point with band energies, 2 runs (12 atoms, 36 k-points, bands at 4 k-points, spin-polarised): 4.0 min each on 16 vCPUs (AMD EPYC).", "PBEsol+U single point, 2 runs (12 atoms, 18 k-points, spin-polarised): 6 to 11 s each on 4 vCPUs (AMD EPYC).", "PBEsol+U search for the lowest filling of the orbitals (12 atoms, 18 k-points, spin-polarised, light settings): 24 s on 4 vCPUs (AMD EPYC).", "Together these used 2.2 vCPU-hours."]}}